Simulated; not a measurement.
{"formula": "YCo2Ga", "space_group": "Pmma", "property": "orbital make-up of the electronic states", "method": {"name": "r²SCAN, with Löwdin's projections of the states", "program": "our DFT code", "known_error": "In our tests on 61 crystals, our DFT code and VASP agreed within 0.05 eV on a centre and 1 point on a share nine times in ten, but another choice of orbitals often changes a share by 10 to 60% of itself, and typically moves a centre by 0.1 eV, or by 0.3 for an early metal's d and 0.7 for a metal's p."}, "notes": ["Our DFT code projects the states on free atoms' orbitals, made orthogonal by Löwdin's method, and our own script averages over energy, so counts and shares are approximate.", "A shell's centre is the mean energy of the middle 80% of its filled states, over all its element's atoms, and its marks are the means around their 10% and 90% points. Its count includes its share of the bonds, so a formally empty shell has one too.", "Energies are from the Fermi level, and states are counted down to −12 eV, or −17 for Y 4d, Ga 4s and Ga 4p. A shell may have gaps between its marks, so its centre is a mean and needn't be a level. Weight in a distant band can pull a mark far out, and the centre too.", "Densities of states are of both spins, and are converged to about 5%, except beside narrow peaks and in dips. Those at the Fermi level are averaged over about 0.1 eV, so beside a steep edge they take in its tail.", "The rest of the states lies in shells that aren't named, such as most elements' outer s, or in no orbital, as between the atoms. Most metals' empty p shells aren't projected on, so their neighbours' counts and shares take in part of that weight.", "The d shell of Y is wide enough to take in part of the neighbours' states, so its weight in the filled states and at the Fermi level can be too high.", "The remaining notes are on the crystal's structure and ground state.", "r²SCAN puts the magnetic metals Cr, Fe and Co too low in energy beside many of their compounds, so one that has been made can seem unstable, most of all where that element is among its competing phases.", "r²SCAN can give a metal moments that are too large, or that the real one lacks, and can choose the wrong order."], "caution": "The crystal's structure or ground state is in some doubt; see the notes after the results.", "values": {"filled_shells": {"Y 4d": {"electrons_per_atom": 2.2, "centre_eV": -2.55, "lower_mark_eV": -6.2, "upper_mark_eV": -0.4}, "Co 3d": {"electrons_per_atom": 7.7, "centre_eV": -2.82, "lower_mark_eV": -4.6, "upper_mark_eV": -1.1}, "Ga 4s": {"electrons_per_atom": 1.2, "centre_eV": -6.87, "lower_mark_eV": -8.5, "upper_mark_eV": -3.1}, "Ga 4p": {"electrons_per_atom": 2.5, "centre_eV": -2.77, "lower_mark_eV": -5.8, "upper_mark_eV": -0.7}}, "states_at_the_fermi_level_per_eV_per_atom": 0.62, "mean_states_per_eV_per_atom_in_ranges_from_the_fermi_level": {"−1.5 to 0 eV": 0.67, "−0.3 to 0 eV": 0.57, "0 to 0.3 eV": 0.82, "0 to 1.5 eV": 0.9}, "shares_at_the_fermi_level_percent": {"Co 3d": 60, "Y 4d": 20, "Ga 4p": 12, "Ga 4s": 2, "the rest": 7}, "states_at_the_fermi_level_per_eV_per_atom_of_its_element": {"Y 4d": 0.49, "Co 3d": 0.74, "Ga 4s": 0.04, "Ga 4p": 0.3}}, "structure": {"cell": {"a": 4.871, "b": 3.952, "c": 6.854}, "sites": [["Y", "2e", 0.25, 0, 0.3148], ["Co", "2b", 0, 0.5, 0], ["Co", "2e", 0.25, 0, 0.9027], ["Ga", "2f", 0.25, 0.5, 0.6659]], "relaxed_in": "r²SCAN", "starting_structure": "a calculated one from the Alexandria database"}, "ground_state": {"method": "r²SCAN", "program": "our DFT code", "energy_above_hull_meV_per_atom": 38, "magnetic_order": "antiferromagnetic", "kind_of_order_is_decided_in_this_method": false}, "notes_on_the_results": {"notes": ["Within 1.5 eV of the Fermi level the density of states, per eV and atom and averaged over about 0.1 eV, is highest (1.15) at +0.70 eV. Within 1.5 eV of the Fermi level it is lowest (0.46) at −0.90 eV.", "The remaining notes are on the crystal's structure and ground state.", "The magnetic order is undecided, since the lowest states are too close to rank with confidence."]}, "run_times": {"this_property": ["Our DFT code, r²SCAN single point with density of states (16 atoms, 189 k-points, 1,190-point k-mesh for the density of states, spin-polarised): 67 s on 16 vCPUs (AMD EPYC)."]}}